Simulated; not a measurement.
{"formula": "Cd4BeS5", "space_group": "I-4", "property": "point defect", "of": {"defect": "Li on Cd's site"}, "method": {"name": "r²SCAN supercell at one k-point, searched from several starting structures in PBEsol, corrected for its size, and set against HSE06's band edges", "program": "VASP 6.6.1, with our DFT code for the band edges and the permittivity, and pydefect 0.10.1 for the correction", "known_error": "Twenty-four acceptors' levels were 0.26 eV from measured ones on average, and mostly too deep; formation energies were 0.5 eV off for Schottky and Frenkel pairs, nearly all in halides, and a like calculation of neutral oxygen vacancies was 0.8 eV off."}, "notes": ["Charges from +1 to −1 were calculated, in a supercell of 50 atoms whose images lie 10.6 Å apart. There, at one mean-value k-point, away from Γ, VASP relaxed ten defect structures with PBEsol, and then, with r²SCAN, the best at each charge that the defect held. A relaxation stops, often at its first step in the second functional, once it is predicted to gain under 4 meV more in the first or 8 meV in the second, and that gain is counted. One that runs out of steps may have up to 50 meV left. The size correction (after Kumagai and Oba) uses a static permittivity of 9.1.", "This Li has no valence electron left to give once the defect's charge is −1, so at +1 the further holes are on the host's atoms. Only the nearest neighbours are listed, so longer bonds may be left out. HSE06 often makes so wide a gap too narrow, by a few tenths of an eV or, in the widest, by over 2 eV, so levels may lie further from one edge or both than is given, and one just inside the true gap may be missed. The edges' error also passes into the formation energies of charged states, and of those with a shallow or localised carrier.", "The remaining notes are on the crystal's structure and ground state.", "The gap in r²SCAN is typically 20 to 30% too narrow, by our tests."], "caution": "Some of these results are doubtful; see the notes after them.", "values": {"host_band_gap_eV": 2.6, "stable_charges": [1, -1], "further_charges_may_be_stable": true, "transition_levels": [{"charges": "+1/-1", "above_valence_band_eV": 0.37, "below_conduction_band_eV": 2.22}], "formation_energy_with_fermi_level_at_valence_band_top_eV": {"+1": 0.79, "-1": 1.54}, "formation_energy_with_fermi_level_in_mid_gap_eV": 0.24, "growth_for_these_energies": {"favours_the_defect": "most", "chemical_potentials_from_elements_at_0_K_eV": {"Li": -2.27, "Cd": -1.62}, "in_equilibrium_with": ["the phases into which the crystal would decompose, in its place", "elemental S", "solid CdS from the Materials Project", "solid Li₂S from the Materials Project"]}}, "structure": {"cell": {"a": 8.922, "c": 5.691}, "sites": [["Cd", "8g", 0.1045, 0.2902, 0.4999], ["Be", "2a", 0, 0, 0], ["S", "2c", 0, 0.5, 0.25], ["S", "8g", 0.0837, 0.8217, 0.786]], "relaxed_in": "r²SCAN", "starting_structure": "a calculated one, made by putting other elements into a structure from the Materials Project or the Crystallography Open Database and relaxing it with the learned potential PET-OMat"}, "ground_state": {"method": "r²SCAN", "program": "our DFT code", "energy_above_hull_meV_per_atom": 25, "magnetic_order": "none"}, "notes_on_the_results": {"notes": ["Aligned by the mean electrostatic potential, HSE06's valence-band top lies 0.39 eV below r²SCAN's, and its conduction-band bottom 0.17 eV above r²SCAN's, whose gap is 2.04 eV with the supercell's settings. Unless it is said below, a deep level stays put while those edges move, so its depth changes by that edge's shift.", "The level (+1/−1) takes more than one electron at once, but there the charge 0 lies 0.10 eV higher with its hole self-trapped (and its self-interaction taken out), so near that a negative U isn't shown.", "At a charge of −1, it has 4 S at 2.42 to 2.48 Å, where Cd had 4 S at 2.54 Å. At a charge of +1, it has 4 S at 2.31 to 2.43 Å, where Cd had 4 S at 2.54 Å, and lies 0.5 Å off the site, and one S atom has moved 1.3 Å off its site, and two S have formed a bond of 2.11 Å.", "These energies put the crystal 25 meV per atom above its competing phases of other formulas, which is within the functional's error, so it is taken as level with them, which narrows the chemical potentials' range or fixes them.", "The following capture's numbers are only for information, and aren't settled, since one of its two states is never stable. At a charge of 0 the defect can capture an electron from the conduction-band bottom, which frees 2.32 eV. The atoms then move, by 3.8 amu^½ Å in mass-weighted distance, and give 0.61 eV to phonons, so the emission peaks at 1.71 eV. Of that relaxation, 0.14 eV is the correction for the cell's size, mostly for the ions' polarisation beyond it. The motion and its forces are only those within the cell. By the forces that set off that motion, the phonons' mean energy is 25 meV, and so the Huang–Rhys factor is 25. That makes the band 0.29 eV wide at half its height in the cold, and 0.43 eV at 300 K. The two states' parabolas cross 1.2 eV up, which is the classical barrier to capture without light. Any error in HSE06's gap passes into these energies. This capture is at the level (0/−1), 0.27 eV above the valence-band top and 2.32 eV below the conduction-band bottom. That isn't among the levels above, since the state at a charge of 0 misses being stable by 0.10 eV where it comes nearest. In that state the hole traps itself. 50% of its orbital is on one S. The S's bond to Li, of 2.42 Å, lengthens by 0.24 Å, and its 3 bonds to Cd, of 2.50 Å, lengthen by between 0.12 and 0.24 Å.", "With the Fermi level at the valence-band top, the formation energy is 1.26 eV at a charge of 0. By these runs that charge is never stable.", "With the Fermi level less than 1.06 eV below the conduction-band bottom its energy is below zero, so it would form until it had pushed the Fermi level back."]}, "run_times": {"this_property": ["Our DFT code, r²SCAN single point (10 atoms, 45 k-points): 7 s on 4 vCPUs (Intel Xeon 6975P-C).", "Our DFT code, HSE06 single point (10 atoms, 45 k-points): 35 s on 16 vCPUs (AMD EPYC).", "Our DFT code, r²SCAN single point with band energies (10 atoms, 5×5×5 k-mesh, bands at 4 k-points): 13 s on 4 vCPUs (AMD EPYC).", "Our DFT code, r²SCAN DFPT Γ-point phonons, permittivity and Born charges with their ground state (10 atoms, 81 k-points, further k-points of its own for the field's response): 49 s on 16 vCPUs (AMD EPYC).", "pydefect, finite-size charge corrections, 16 runs: 2 to 3 s each on 4 vCPUs, summing to 39 s.", "Its runs, timed or not, include those on the perfect crystal, and any on an element, but not those behind its hull of competing phases."]}}